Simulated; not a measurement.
{"film": "amorphous In–W–Zn oxide (In:W:Zn = 3:1:2)", "defect": "a proton", "series": "Protons in whole cells of amorphous oxides, from film to film", "method": "Plane-wave PAW DFT in our DFT code, at the one k-point (¼, ¼, ¼) and at the film's own fixed lattice. r²SCAN found the structures, with the middle of a smooth cutoff at 330 eV in the searches and then at 540 eV. HSE06, DD-PBE0 and HISS are single points at those structures, at 510 eV. DD-PBE0 has 1/ε∞ = 0.254 of exact exchange, by the film's calculated ε∞, and HISS is a double range-separated hybrid. An even number of electrons was relaxed without spin, and then tested for a lower magnetic state in r²SCAN, but in the hybrids' single points only where W has about a fifth or more of r²SCAN's highest filled level. \"HSE06, relaxed\" has each structure converged again in HSE06. The search alone was at the k-point (½, ½, ½). A site is named by the metals about its O in the perfect film. The proton was relaxed from three starts on every O, and from more on the lower ones, with no anneal of the film. The hydride was relaxed in holes throughout the cell, and again about the lowest. No search was made for single electrons on one or two W ions, which r²SCAN may not hold. A minimum or a hop wasn't kept if its atoms that move over 0.5 Å are 20 or more, and form a chain across the cell, and so join their own images. A glass can relax for good when it's disturbed. So at low or limiting minima the defect was undone and the film relaxed, and any gain of over 0.05 eV was added back there, and at each minimum that is nearer to that film than to the first. That test can miss a gain, so a low site may still owe some of its depth to one. It can also find a gain that a form hadn't taken, which puts that form too high. H⁻ was also searched at a few single sites of the same cell, at (¼, ¼, ¼) and with its hops. The lowest of those forms count too where, after tests for a chain and for a gain, they lie clearly under the others in r²SCAN or in a hybrid's single point. At −1, H was also searched throughout the cell as a hydroxyl beside two electrons that metals trap, mostly by drawing two metals together as the O between them made way, or by making room for a lone pair on any Sn, Sb or Ge. That search was at (¼, ¼, ¼), and passed over any form whose undoing left the glass itself lower. Each such form has its own correction for images. It had no hops, so how fast it arises is unknown. Hops between those minima were then tried in rounds, the likeliest to carry the flow first, by nudged elastic bands or from guessed saddles, and each saddle was converged and relaxed down both sides. It gets the lesser of their gains, and lies no lower than either. A converged elastic band also joins its own ends, at its top, and a low one that failed to was run longer, with twice the images. A band can step over a narrow saddle or a gain, or pass through a minimum or a hop that spans the cell, and so may join its ends too low. The search paired only minima whose O lie within 3.5 Å in the perfect film, and tried at most two hops between two O. But the film can shift two O together, so a last stage also allowed pairs whose O lie further apart, and any hop that was guessed to be low. It tried those that were likely to lower the way across, in up to six rounds. The long-range barrier is the top of the lowest way that was found from a site to its own periodic image, over the cell's lowest site, without the zero-point energy. The diffusivity D is that of one defect in equilibrium on the whole periodic network, as the mean of three axes. The search aims at the lowest way in any direction, so D is often that of one channel, which repeats from cell to cell. Rates are from harmonic transition-state theory with quantum modes and no thermal expansion, times Skodje and Truhlar's tunnelling factor for a parabolic barrier. A prefactor is one saddle's rate divided by exp(−barrier/kT), so it includes the zero-point energy, which the barrier leaves out. Every method's rate has r²SCAN's prefactor, in which any other mode within 15 cm⁻¹ of zero counts as 15. The modes are the whole cell's, at the search's settings. A site's share of the time includes its vibrations' free energy, and a rate from the lowest site counts only for that site's share. Only the sites and saddles that matter most were converged at 540 eV, and have their own hybrids and modes. The rest keep the search's energies, moved as those moved on average, though a hybrid can reorder them by a few tenths of an eV. A step's free energy is never taken as lower than that of either end. Where unconverged minima more than halved D in that way, the weightiest were converged too. A missed hop would make D too low, and a missed deeper site too high. A real film also has rarer and deeper sites than one cell, and other defects that trap, so fewer defects should move more slowly there. A formation energy has the Fermi level at the same method's conduction edge, with the atoms at rest, counts O from ½O₂ and H from ½H₂, and has Kumagai and Oba's correction for a charge's images, as the mean over the cell's converged structures at that charge. The level is the Fermi level at which the lowest forms that were found at the two charges tie, wherever they lie in the cell. It's counted from that edge, so one in the gap is negative. D at the edge is for the Fermi level at the conduction edge, if the proton freely becomes the cell's lowest hydride or, where that was searched, its lowest hydroxyl beside two trapped electrons, which are assumed not to move. It counts H's own three modes in each. A hydride can in fact hop, which may raise it by several decades where the (+1/−1) level is in the gap, while a lower form at −1 would lower it. A metal counts as bonded to O and to H within 2.65 and 2.45 Å for In, 2.55 and 2.25 Å for W and 2.5 and 2.25 Å for Zn. A bond to O is broken or made if it passes that by 0.15 Å on both sides.", "film's_making": "The film is modelled by 6 cubic and periodic cells of 155 atoms, with no surface and no hydrogen of their own. They're fully oxidised (In at +3, W at +6, Zn at +2), so no cation dopes them, and they have no carriers. A learned potential cooled each from a melt, at 30 K/ps from 1,900 to 700 K, at no pressure. Its cations began mixed at random, and cells so small can't show whether they would separate. r²SCAN relaxed the cells to zero pressure, though a cube keeps a shear stress, mostly of 1 to 2 GPa, and aged them: it put a vacancy (neutral, and +2) or a proton at each O, or a hydride beside each metal atom, relaxed, undid that and relaxed again, and kept forms that were over 0.04 eV lower with no O–O or metal–metal bond. A wider search can still find lower ones. A sputtered or ALD film isn't made so, and its structure may differ.", "known_errors": "The following tests are of the same methods in amorphous In–Ga–Zn oxides, and not in this film. In six cells of different compositions, r²SCAN's search went on with more starts at every O and about 70% more hops, but within its limits on which minima it pairs. That moved the barrier by at most 0.04 eV (3%), and D at 300 °C by at most 0.4 of a decade. An anneal by a learned potential, of 32 ps at up to 900 K, then led to a deeper site in two, by 0.12 and 0.18 eV (9 and 15% of the barrier, and about a decade in D), or in all six, by up to 0.5, if changes that span the cell count. In 14 cells the lowest site and the two weightiest saddles were converged again in a cell eight times as large, in r²SCAN at the lower cutoff and with no new search. The heights of 27 saddles moved by 0.12 eV (root mean square; 9% of the mean barrier), and by up to 0.3, while 1 didn't converge. None of those cells was of lowered density. Some of a site's depth in a hybrid may be a gain of the film's that r²SCAN lacks. The remaining tests were of single hops in such films. At the full cutoff and with opposite finite differences, 12 hops' r²SCAN prefactors moved by 0.08 of a decade (root mean square; 20%), but the harmonic approximation itself wasn't tested. At the same structures, 31 r²SCAN barriers differed in VASP by 0.05 eV (root mean square; 6%). Against the RPA at the same structures, 36 barriers of defects with H were on average 12% lower in r²SCAN, and 7 to 8% in HSE06 and DD-PBE0, while HISS's scattered by 12%. For 24 of bare vacancies, the root mean square difference was 5% in HSE06 and DD-PBE0, 10% in r²SCAN and 14% in HISS.", "lab_check": "Nothing that this method gives for defects in this film has been checked against measurements. Against six measured amorphous oxides with Sn or Mg, HSE06's gaps were on average 31% too narrow, and HISS's and DD-PBE0's 12 and 15% off (root mean squares). What follows is of the same method in oxides of In, Ga and Zn alone. For H⁺ in crystalline In₂O₃, HSE06's diffusivity at 450 °C was 6 times the measured one, within our bar of 30 times, but its activation energy was 44% (0.21 eV) too high, which misses our bar of 25%. In amorphous InGaZnO₄, HSE06's diffusivity (a geometric mean of eight cells) was off from four measured ones by a factor of 12 (from the logarithms' root mean square), within the bar of 30, being about 12 times too low at 100 °C and 19 times too high at 400. Its activation energy was 54% (0.44 eV) over the slope through those four, which misses the bar of 25%, and the other methods' were 46 to 68% over. The search was widened after the first comparison, in which HSE06 had a factor of 14 and 61%. The four are from one study, by way of a later paper's figure, of films rich in H whose ratio we took to be 1:1:1, and don't lie on one line: deuterium's slope up to 200 °C is 0.89 eV, and H's from 300 °C is 1.29. In crystalline ZnO, where we set no bar as measured slopes disagree, HSE06's diffusivity at 300 °C was about 85 times two measured ones, which traps may lower. Models of films' anneals and transistors' drift that were built on like calculations have missed their tests against measurements.", "cell": {"name": "cell 6", "atoms": "In30 W10 Zn20 O95", "side_Å": 12.55, "film's_density_g/cm³": 6.67, "defects_per_cm³": "5e+20"}, "search": "426 relaxations and 371 tried hops (11 of them in the last stage) gave 369 minima and 281 saddles that were kept. Of those, 6 sites and 12 tops were converged at 540 eV and kept, which in r²SCAN at 300 °C have 88% of the defect's time and 53% of the resistance. The main ones are given.", "lowest_sites": [{"site": "O 135 (In3)", "hydrogen": [{"nearest_O_Å": 1.001, "next_O_Å": 1.67, "between_those_O_Å": 2.66, "nearest_O's_metals": "In at 2.12 Å (6 O), In at 2.21 Å (6 O), In at 2.33 Å (6 O)", "Bader_charge_e": 0.62}], "film's_change": {"furthest_move": "Zn by 1.01 Å", "move_over_0.5_Å": "1 Zn, 1 In and 1 O", "bonds_broken": "1 In–O and 1 Zn–O", "bonds_made": "3 In–O and 1 Zn–O"}, "over_the_lowest_eV": {"r²SCAN": 0.0, "HSE06": 0.02, "DD-PBE0": 0.03, "HISS": 0.19, "HSE06, relaxed": 0.04}, "share_of_the_defect's_time_in_r²SCAN": {"100 °C": "11%", "400 °C": "6%"}}, {"site": "O 78 (In2Zn2)", "hydrogen": [{"nearest_O_Å": 0.977, "next_O_Å": 1.95, "between_those_O_Å": 2.86, "nearest_O's_metals": "Zn at 2.11 Å (4 O), In at 2.14 Å (5 O), In at 2.27 Å (5 O)", "Bader_charge_e": 0.63}], "film's_change": {"furthest_move": "Zn by 1.37 Å", "move_over_0.5_Å": "4 Zn and 4 O", "bonds_broken": "1 In–O and 5 Zn–O", "bonds_made": "3 Zn–O"}, "over_the_lowest_eV": {"r²SCAN": 0.03, "HSE06": 0.02, "DD-PBE0": 0.03, "HISS": 0.0, "HSE06, relaxed": 0.03}, "share_of_the_defect's_time_in_r²SCAN": {"100 °C": "6%", "400 °C": "6%"}}, {"site": "O 135 (In3)", "hydrogen": [{"nearest_O_Å": 0.998, "next_O_Å": 1.69, "between_those_O_Å": 2.68, "nearest_O's_metals": "In at 2.12 Å (6 O), In at 2.21 Å (6 O), In at 2.33 Å (6 O)", "Bader_charge_e": 0.62}], "film's_change": {"furthest_move": "Zn by 0.95 Å", "move_over_0.5_Å": "1 Zn, 1 O and 1 In", "bonds_broken": "1 In–O, 1 W–O and 1 Zn–O", "bonds_made": "4 In–O and 1 Zn–O"}, "over_the_lowest_eV": {"r²SCAN": 0.06, "HSE06": 0.03, "DD-PBE0": 0.04, "HISS": 0.12, "HSE06, relaxed": 0.0}, "share_of_the_defect's_time_in_r²SCAN": {"100 °C": "1%", "400 °C": "1%"}, "notes": ["Here or in a minimum beside it the film itself has relaxed for good, for which 0.11 eV, from the search, was added to every method's energy."]}, {"site": "O 102 (In3)", "hydrogen": [{"nearest_O_Å": 1.002, "next_O_Å": 1.63, "between_those_O_Å": 2.63, "nearest_O's_metals": "In at 2.03 Å (6 O), In at 2.06 Å (6 O)", "Bader_charge_e": 0.63}], "film's_change": {"furthest_move": "In by 1.30 Å", "move_over_0.5_Å": "4 In, 4 O and 1 Zn", "bonds_broken": "7 In–O, 1 W–O and 1 Zn–O", "bonds_made": "10 In–O and 1 Zn–O"}, "over_the_lowest_eV": {"r²SCAN": 0.06, "HSE06": 0.18, "DD-PBE0": 0.19, "HISS": 0.37}, "share_of_the_defect's_time_in_r²SCAN": {"100 °C": "74%", "400 °C": "65%"}, "notes": ["Converging it again in HSE06 moved an atom by 0.9 Å, to another structure, so that has no value."]}, {"site": "O 63 (In3)", "hydrogen": [{"nearest_O_Å": 0.981, "next_O_Å": 1.88, "between_those_O_Å": 2.83, "nearest_O's_metals": "In at 2.16 Å (6 O), In at 2.20 Å (5 O), In at 2.64 Å (6 O)", "Bader_charge_e": 0.6}], "film's_change": {"furthest_move": "O by 1.02 Å", "move_over_0.5_Å": "4 O and 1 Zn", "bonds_broken": "3 Zn–O", "bonds_made": "2 In–O and 1 Zn–O"}, "over_the_lowest_eV": {"r²SCAN": 0.08, "HSE06": 0.0, "DD-PBE0": 0.0, "HISS": 0.05, "HSE06, relaxed": 0.01}, "share_of_the_defect's_time_in_r²SCAN": {"100 °C": "2%", "400 °C": "4%"}}], "lowest_way_across_in_r²SCAN": {"steps": 18, "sites": "O 84 (In2Zn2), O 150 (InZn3), O 71 (InWZn), O 131 (InWZn), O 94 (In2Zn), O 92 (WZn), O 87 (WZn2), O 130 (In2WZn), O 84 (In2Zn2)"}, "limiting_steps": [{"step": "the proton turns on its O", "top": "a saddle", "sites": ["WZn2"], "H_moves_Å": 1.17, "film's_change": {"furthest_move": "O by 0.22 Å"}, "hydrogen": [{"nearest_O_Å": 0.971, "next_O_Å": 2.11, "between_those_O_Å": 2.82, "nearest_O's_metals": "W at 2.01 Å (5 O), Zn at 2.06 Å (5 O)", "Bader_charge_e": 0.61}], "atoms_within_3.5_Å_of_the_moving_H_xyz": "H 0.00 0.00 0.00; O 0.22 -0.57 0.75; O -1.82 0.15 -1.06; O 0.92 0.76 -1.90; W -0.56 -2.40 0.48; Zn 0.12 0.57 2.46; O -0.53 2.53 -0.68; W -1.12 1.45 -2.07; O 0.05 -2.51 -1.19; O -2.12 -1.58 1.14; Zn 2.72 0.67 0.71; O 2.77 -0.97 -0.28; In 0.88 -1.12 -2.74; O 1.78 1.54 2.14; Zn -1.70 2.76 0.98; O -1.43 1.75 2.62", "imaginary_wavenumber_cm⁻¹": 253, "over_the_lowest_site_eV": {"r²SCAN": 1.21, "HSE06": 1.17, "DD-PBE0": 1.19, "HISS": 1.31, "HSE06, relaxed": 1.19}, "prefactor_from_r²SCAN's_lowest_site_THz": {"100 °C": 68.0, "200 °C": 65.0, "300 °C": 65.0, "400 °C": 65.0}, "share_of_the_network's_resistance_in_r²SCAN": {"100 °C": "30%", "400 °C": "8%"}}, {"step": "the proton turns on its O", "top": "a saddle", "sites": ["In2Zn2"], "H_moves_Å": 1.33, "film's_change": {"furthest_move": "Zn by 1.22 Å", "move_over_0.5_Å": "1 Zn", "bonds_broken": "1 Zn–O", "bonds_made": "1 In–O and 1 Zn–O"}, "hydrogen": [{"nearest_O_Å": 0.976, "next_O_Å": 1.97, "between_those_O_Å": 2.89, "nearest_O's_metals": "Zn at 1.99 Å (4 O), In at 2.23 Å (6 O), Zn at 2.40 Å (5 O), In at 2.53 Å (6 O)", "Bader_charge_e": 0.58}], "imaginary_wavenumber_cm⁻¹": 190, "over_the_lowest_site_eV": {"r²SCAN": 1.35, "HSE06": 1.34, "DD-PBE0": 1.36, "HISS": 1.47, "HSE06, relaxed": 1.35}, "prefactor_from_r²SCAN's_lowest_site_THz": {"100 °C": 680.0, "200 °C": 650.0, "300 °C": 640.0, "400 °C": 640.0}, "share_of_the_network's_resistance_in_r²SCAN": {"100 °C": "11%", "400 °C": "7%"}}, {"step": "the proton turns on its O", "top": "a saddle", "sites": ["In2Zn2"], "H_moves_Å": 2.35, "film's_change": {"furthest_move": "O by 0.40 Å"}, "hydrogen": [{"nearest_O_Å": 0.975, "next_O_Å": 2.19, "between_those_O_Å": 3.06, "nearest_O's_metals": "Zn at 2.09 Å (5 O), In at 2.22 Å (6 O), Zn at 2.25 Å (5 O)", "Bader_charge_e": 0.57}], "atoms_within_3.5_Å_of_the_moving_H_xyz": "H 0.00 0.00 0.00; O -0.90 -0.18 -0.32; Zn 0.29 -1.93 0.41; O 1.84 -0.76 0.89; In -0.97 2.03 -0.09; O 1.28 1.87 -0.47; O -0.31 1.50 1.83; Zn -2.52 -1.33 0.31; O 0.70 -2.82 -1.25; O -0.42 -0.41 -3.11; In 2.95 1.02 0.58; O -0.08 -2.26 2.38; O -1.53 -3.07 -0.01; O -2.68 -0.56 2.11", "imaginary_wavenumber_cm⁻¹": 467, "over_the_lowest_site_eV": {"r²SCAN": 1.34, "HSE06": 1.31, "DD-PBE0": 1.32, "HISS": 1.44, "HSE06, relaxed": 1.33}, "prefactor_from_r²SCAN's_lowest_site_THz": {"100 °C": 420.0, "200 °C": 380.0, "300 °C": 370.0, "400 °C": 370.0}, "share_of_the_network's_resistance_in_r²SCAN": {"100 °C": "10%", "400 °C": "7%"}}, {"step": "the proton turns on its O", "top": "a saddle", "sites": ["W3"], "H_moves_Å": 2.06, "film's_change": {"furthest_move": "O by 0.45 Å", "bonds_broken": "1 In–O", "bonds_made": "1 In–O"}, "hydrogen": [{"nearest_O_Å": 0.963, "next_O_Å": 2.24, "between_those_O_Å": 2.93, "nearest_O's_metals": "W at 2.07 Å (6 O), W at 2.14 Å (6 O)", "Bader_charge_e": 0.59}], "atoms_within_3.5_Å_of_the_moving_H_xyz": "H 0.00 0.00 0.00; O -0.85 -0.35 0.29; O 1.47 1.19 1.20; W 0.67 2.42 0.20; O 1.07 -2.13 -0.85; W -0.74 -2.40 0.49; O 1.07 1.86 -1.43; O -1.75 1.07 -1.66; O -1.05 2.27 0.92; W -2.59 0.89 0.14; O 0.71 -2.12 1.68; O -1.51 -2.38 -1.28; In 2.63 -2.07 0.49; O -2.02 -2.19 1.66; In 0.81 -1.68 -2.89", "imaginary_wavenumber_cm⁻¹": 418, "over_the_lowest_site_eV": {"r²SCAN": 1.3, "HSE06": 1.25, "DD-PBE0": 1.26, "HISS": 1.3}, "prefactor_from_r²SCAN's_lowest_site_THz": {"100 °C": 46.0, "200 °C": 53.0, "300 °C": 59.0, "400 °C": 64.0}, "share_of_the_network's_resistance_in_r²SCAN": {"100 °C": "6%", "400 °C": "4%"}, "sets_the_barrier_in": ["HSE06, relaxed"]}, {"step": "the proton turns on its O", "top": "a saddle", "sites": ["InWZn"], "H_moves_Å": 1.97, "film's_change": {"furthest_move": "Zn by 0.58 Å", "move_over_0.5_Å": "1 Zn", "bonds_broken": "1 Zn–O"}, "hydrogen": [{"nearest_O_Å": 0.963, "next_O_Å": 1.94, "between_those_O_Å": 2.62, "nearest_O's_metals": "W at 2.04 Å (6 O), In at 2.11 Å (5 O)", "Bader_charge_e": 0.56}], "imaginary_wavenumber_cm⁻¹": 525, "over_the_lowest_site_eV": {"r²SCAN": 1.28, "HSE06": 1.25, "DD-PBE0": 1.26, "HISS": 1.35}, "prefactor_from_r²SCAN's_lowest_site_THz": {"100 °C": 130.0, "200 °C": 130.0, "300 °C": 140.0, "400 °C": 140.0}, "share_of_the_network's_resistance_in_r²SCAN": {"100 °C": "0%", "400 °C": "3%"}, "sets_the_barrier_in": ["HISS"]}, {"step": "the proton moves to another O", "top": "a saddle", "sites": ["In2WZn", "In2Zn2"], "H_moves_Å": 1.48, "film's_change": {"furthest_move": "In by 0.53 Å", "move_over_0.5_Å": "1 In", "bonds_broken": "1 In–O", "bonds_made": "1 In–O"}, "hydrogen": [{"nearest_O_Å": 1.208, "next_O_Å": 1.25, "between_those_O_Å": 2.44, "nearest_O's_metals": "In at 2.11 Å (5 O), In at 2.15 Å (5 O), W at 2.39 Å (6 O)", "Bader_charge_e": 0.61}], "atoms_within_3.5_Å_of_the_moving_H_xyz": "H 0.00 0.00 0.00; O -0.83 -0.40 -0.78; O 0.94 0.59 0.58; Zn 0.59 -0.74 2.00; In 0.13 1.14 -1.93; O 0.75 -2.26 0.83; Zn 2.75 -0.02 0.10; O -2.49 1.29 0.49; O 2.18 0.54 -1.88; O -1.58 -1.58 1.93; In -1.10 -2.32 -1.61; O 0.12 2.98 -0.94; In 1.38 2.76 0.85; W -3.12 0.26 -0.88; O -0.25 0.35 3.36; O -2.18 1.02 -2.42", "imaginary_wavenumber_cm⁻¹": 1030, "over_the_lowest_site_eV": {"r²SCAN": 1.22, "HSE06": 1.23, "DD-PBE0": 1.25, "HISS": 1.45}, "prefactor_from_r²SCAN's_lowest_site_THz": {"100 °C": 7200.0, "200 °C": 2800.0, "300 °C": 1600.0, "400 °C": 1100.0}, "share_of_the_network's_resistance_in_r²SCAN": {"100 °C": "0%", "400 °C": "1%"}, "sets_the_barrier_in": ["r²SCAN", "HSE06", "DD-PBE0"]}], "long-range_barrier_eV": {"r²SCAN": 1.22, "HSE06": 1.23, "DD-PBE0": 1.25, "HISS": 1.35}, "its_range_across_methods": {"eV": 0.13, "percent_of_their_mean": 11}, "that_barrier_plus_the_lowest_site's_formation_energy_eV": {"r²SCAN": 0.43, "HSE06": 0.63, "DD-PBE0": 0.98, "HISS": 0.92, "HSE06, relaxed": 0.67}, "level_(+1/−1)_between_the_lowest_forms,_with_H⁻_alone_at_−1,_from_the_conduction_edge_eV": {"r²SCAN": 0.29, "HSE06": 0.15, "DD-PBE0": -0.19, "HISS": -0.22, "HSE06, relaxed": 0.11}, "that_level_with_the_lower_of_H⁻_and_a_hydroxyl_beside_two_trapped_electrons_eV": {"r²SCAN": -0.1, "HSE06": -0.3, "DD-PBE0": -0.64, "HISS": -0.58, "HSE06, relaxed": -0.33}, "methods_agree_on_that_one's_sign": true, "diffusivity": {"100 °C": {"log10_of_D_in_cm²/s": {"r²SCAN": -17.8, "HSE06": -17.0, "DD-PBE0": -17.1, "HISS": -17.9, "HSE06, relaxed": -17.0}, "range_in_decades": 0.8, "log10_of_D_at_the_edge": {"r²SCAN": -19.6, "HSE06": -24.9, "DD-PBE0": -34.3, "HISS": -33.4, "HSE06, relaxed": -25.0}, "proton's_over_deuteron's_in_r²SCAN": 1.4}, "200 °C": {"log10_of_D_in_cm²/s": {"r²SCAN": -14.3, "HSE06": -13.7, "DD-PBE0": -13.8, "HISS": -14.3, "HSE06, relaxed": -13.7}, "range_in_decades": 0.6, "log10_of_D_at_the_edge": {"r²SCAN": -15.5, "HSE06": -19.7, "DD-PBE0": -27.2, "HISS": -26.4, "HSE06, relaxed": -19.7}, "proton's_over_deuteron's_in_r²SCAN": 1.4}, "300 °C": {"log10_of_D_in_cm²/s": {"r²SCAN": -12.1, "HSE06": -11.5, "DD-PBE0": -11.6, "HISS": -12.0, "HSE06, relaxed": -11.6}, "range_in_decades": 0.5, "proton's_over_deuteron's_in_r²SCAN": 1.4}, "400 °C": {"log10_of_D_in_cm²/s": {"r²SCAN": -10.5, "HSE06": -10.1, "DD-PBE0": -10.1, "HISS": -10.3, "HSE06, relaxed": -10.1}, "range_in_decades": 0.5, "log10_of_D_at_the_edge": {"r²SCAN": -11.0, "HSE06": -14.0, "DD-PBE0": -19.2, "HSE06, relaxed": -13.8}, "proton's_over_deuteron's_in_r²SCAN": 1.4}}, "Arrhenius_fit_of_D": {"activation_energy_eV": {"r²SCAN": 1.21, "DD-PBE0": 1.17, "HISS": 1.25}, "log10_of_D0_in_cm²/s": {"r²SCAN": -1.5, "HSE06": -1.3, "DD-PBE0": -1.3, "HISS": -0.9, "HSE06, relaxed": -1.4}}, "notes": ["The defect was undone at 79 minima of charge +1, and gains of up to 0.11 eV were added back at 8 of all 369.", "At 540 eV, 1 of the search's low minima became the same structure as another, which is counted once.", "At 1 of the converged sites and tops the run in relaxed HSE06 failed or moved away, so the HSE06 single point stands in, plus the others' mean change on relaxing."], "run_times": ["rough r²SCAN relaxations of a search, in our DFT code, 85 runs (155 atoms): 49 to 546 s each on 4 vCPUs (AMD EPYC, AMD EPYC 9755, Intel Xeon).", "rough r²SCAN searches for saddles, from guesses or nudged elastic bands, with their descents, in our DFT code, 368 runs (156 atoms): 105 to 3,437 s each on 4 vCPUs (AMD EPYC, AMD EPYC 9755, Intel Xeon).", "rough r²SCAN nudged elastic bands with twice the images, and their saddles and descents, in our DFT code, 5 runs (156 atoms): 634 to 2,142 s each on 8 vCPUs (AMD EPYC 9755, Intel Xeon).", "r²SCAN relaxation and single point, in our DFT code, 7 runs (156 atoms): 235 to 873 s each on 8 vCPUs (AMD EPYC, Intel Xeon).", "single points in HSE06, DD-PBE0, HISS, with the search for lower states, in our DFT code, 19 runs (156 atoms): 42 to 97 s each on one H100.", "HSE06 relaxation and single point, in our DFT code, 7 runs (156 atoms): 23 to 34 s each on one H100.", "the whole cell's rough r²SCAN force constants, by finite differences, in our DFT code, 19 runs (156 atoms): 115 to 210 s each on one H100.", "r²SCAN saddle search and single point, in our DFT code, 12 runs (156 atoms): 264 to 491 s each on 8 vCPUs (AMD EPYC, Intel Xeon).", "HSE06 saddle search and single point, in our DFT code, 12 runs (156 atoms): 29 to 71 s each on one H100.", "the molecule H₂ in each method, in our DFT code (2 atoms): 42 s on one H200."]}